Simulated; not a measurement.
{"subject": "A step of wet etching: the Ge–H bond of Ge(GeH₃)(SiH₃)₂–H, attacked in water by F⁻, with 3 further water molecules", "context": "The cluster is a free molecule that stands for one site of SiGe, with no lattice to hold it. The etchant is met in ammonium fluoride and buffered HF. Clusters and etchants are crossed systematically, so this needn't be a workable etch, and one step's rate isn't a film's etch rate.", "cluster_smiles": "[SiH3][Ge:1]([SiH3])([GeH3])[H:2]", "etchant_smiles": "[F-:3]", "numbered_atoms": "1 is the centre, 2 leaves it, and 3 or an atom like it attacks. Protons on N, O, S and halogens are free to move, so the names are of the starting forms.", "total_charge": -1, "method": {"search": "A learned potential (OrbMol-v2), with a correction for the solvent that we fitted to DFT, searched at random for the complexes, intermediates and saddles, with protons passing directly or by way of the other molecules. It kept only paths on which the named etchant breaks the named bond, though a water may bind the centre too, and which leave the cluster's other bonds whole. So an attack by another of the molecules, on another bond or on a capping group may be faster. Most of that search ran on a quicker network that we taught to copy the potential, which then refined the lowest. All structures are closed shells, so no path by way of radicals, or of the solid's own electrons and holes, was searched.", "structures_and_vibrations": "B3LYP-D4 in PySCF, in a C-PCM continuum of water with SMD's radii (but at least 2 Å for metals), then converged the lowest candidates, followed each saddle downhill to both its ends by relaxations in short steps, and gave the vibrations, by differences of its forces. Its basis is def2-SVP on H to F, and def2-TZVP on heavier atoms without the main groups' f functions, with diffuse functions on N, chalcogens and halogens. Every structure, vibration and energy here is from DFT or beyond. ", "energies": "Final energies are single points by PySCF, in the def2-TZVPD basis with density fitting, in SMD's continuum of water at 25 °C, with SMD18's radii for Br and I and at least 2 Å for each metal. Elements past Kr have def2's scalar-relativistic core potentials, and there is no other relativity, no spin–orbit coupling and no counterpoise correction. The second continuum is C-PCM, with 1.2 times the van der Waals radii (1.32 Å for H, and at least 2.4 Å for metals) and no surface tensions. The values in a vacuum are on the same structures. There most ions with two or more negative charges don't bind their last electrons, which only the basis holds in. CCSD(T) is a composite estimate of its basis limit in a vacuum, with ωB97M-V's solvation energy added: Hartree–Fock in quadruple zeta, MP2's correlation extrapolated from triple and quadruple zeta (both by PySCF), and Psi4's DLPNO-CCSD(T) less its local MP2 in triple zeta, with its normal cut-offs, but for a tight one on pairs and looser ones on triples. The bases are jun-cc-pV(n+d)Z for H, B to F and Al to Cl, cc-pwCVnZ for the d block, and aug-cc-pwCVnZ less its highest diffuse shell for the heavier p block, with core potentials from Cu on. The d block's outer cores and the heavier p block's d shells are correlated, and other cores are frozen. On 14 small reactions of ours, the local approximation was 0.014 eV (0.6% of their mean size) from canonical CCSD(T) on average, and at most 0.04 eV (3%), and bound every complex a little too weakly.", "charges_and_bond_orders": "Charges, Wiberg's bond orders (both in intrinsic atomic orbitals) and frontier levels are ωB97M-V's in SMD. Atoms are numbered by their lines in that point's own structure, and angles are in degrees.", "free_energies": "A free energy adds to each method's energy the zero-point and thermal terms of a rigid rotor and harmonic oscillator, with Grimme's free-rotor entropy for soft modes, at 1 mol/L. Each state is the lowest arrangement that was found for it, with no symmetry number or entropy of conformers, so values are for one bond. Changes of conformer and of hydrogen bonds, the moves of protons away from an intermediate's centre or within the reactants' and products' complexes, and a metal's uptake of water are all taken to be fast.", "barriers_and_rates": "The barrier is the largest rise in free energy along the path, from the separate reactants, their complex, or any intermediate that is reached before that rise's top. B3LYP-D4, with estimated thermal terms, judges which minima off the path are so reached. But where such a minimum seemed deep enough to raise the barrier, and its way in lay within about 30 kJ/mol of that top, ωB97M-V at 25 °C settles it for all methods. Every method's barrier is along the path that is lowest by ωB97M-V, which needn't be its own lowest. Rates are Eyring's, with no tunnelling or recrossing. The continuum is that of pure water at 25 °C at every temperature, which is a rough stand-in for a hot or concentrated bath, and its own entropy is counted in the energy. Bringing molecules together costs a gas's entropy here, so a barrier from the separate reactants probably grows too fast with temperature, by roughly 15 kJ/mol in 100 K, and these rates give no reliable activation energy."}, "known_errors": "These calculations missed their check against measurements, in every method. On 31 measured rates of molecules in water, ωB97M-V's barriers are 13 kJ/mol (17%) off on average, which is over a hundredfold in rate. It orders 49 of 53 clearly different pairs of molecules' rates rightly, but its differences are about as far off as the measured ones are large. Against 19 etch rates of Si, Ge and their compounds, each taken as one site's barrier, it's 27 kJ/mol (30%) off, and orders only 16 of 21 clear pairs rightly, so it doesn't predict selectivities. Its 22 activation energies are 30 kJ/mol (51%) too low on average. No molecule tested an oxidation, fluoride's attack on Si, or any bond of Si or Ge but Si–O, and nothing tested HfO₂, ZrO₂, a low-k film or any III–V compound but AlN. For bonds of Ge, ωB97M-V rightly makes SiGe slower than Si in TMAH, but with a barrier 40 kJ/mol (46%) too high. That of Ge in H₂O₂ is 57 (83%) too high, which wrongly makes it slower than Si there, though it really etches far faster. In our own tests, three new searches in place of the one, with an earlier and less thorough way of following them up, moved 102 barriers by 4 kJ/mol (6%) on average, 13 of them by over 10, and by at most 26. Converging and vibrating the structures again in a triple-zeta basis on every atom moved 21 smaller cases' barriers by 1.2 kJ/mol (1.4%) on average, and by at most 4. The forces leave out the grid's response. Adding it, on a finer grid, moved 34 structures' free energies by 0.3 kJ/mol on average (0.4% of a typical barrier), and by at most 3.", "separate_reactants": {"about": "The zero of every level is the cluster alone at 1 mol/L, and the etchant together with its waters at 1 mol/L, each in the continuum.", "cluster": {"centre": "Ge2", "centre's_charge": -0.08, "centre's_neighbours": [{"atoms": "Ge2–H8", "group": "H, which leaves", "length_ang": 1.547, "bond_order": 0.96, "charge": -0.06}, {"atoms": "Ge2–Si1", "group": "SiH₃", "length_ang": 2.39, "bond_order": 0.99, "charge": 0.45, "angle_from_the_leaving_atom": 109}, {"atoms": "Ge2–Si3", "group": "SiH₃", "length_ang": 2.39, "bond_order": 0.99, "charge": 0.45, "angle_from_the_leaving_atom": 109}, {"atoms": "Ge2–Ge4", "group": "GeH₃", "length_ang": 2.44, "bond_order": 0.99, "charge": 0.29, "angle_from_the_leaving_atom": 109}], "highest_filled_eV": -9.432, "lowest_empty_eV": 1.057}, "etchant_with_its_waters": {"molecules": "F⁻ + 3 H₂O", "highest_filled_eV": -11.043, "imaginary_modes_counted_as_real_per_cm": ["44i"]}}, "mechanism": "direct: no adduct of the new group was found to lie on the path", "lowest_path_found": [{"point": "the reactants' complex", "molecules": "Ge₂Si₂H₁₀ + F⁻ + 3 H₂O", "free_energy_at_25_C_kJ_per_mol": {"ωB97M-V": 35.1, "PBE0-D3(BJ)": 34.2, "r²SCAN-D4": 34.7, "LC-ωPBE-D3(BJ)": 35.3, "ωB97M-V in C-PCM": 47.6}, "energy_without_thermal_terms_by_ωB97M-V_kJ_per_mol": -24.4, "centre": "Ge2", "centre's_charge": -0.08, "centre's_neighbours": [{"atoms": "Ge2–H5", "group": "H, which leaves", "length_ang": 1.544, "bond_order": 0.96, "charge": -0.06}, {"atoms": "Ge2–Si1", "group": "SiH₃", "length_ang": 2.389, "bond_order": 1.0, "charge": 0.44, "angle_from_the_leaving_atom": 110}, {"atoms": "Ge2–Si3", "group": "SiH₃", "length_ang": 2.391, "bond_order": 0.99, "charge": 0.45, "angle_from_the_leaving_atom": 108}, {"atoms": "Ge2–Ge4", "group": "GeH₃", "length_ang": 2.442, "bond_order": 0.99, "charge": 0.29, "angle_from_the_leaving_atom": 109}]}, {"point": "saddle 1", "what": "Between the two ends of its descents, Ge2–F6 forms, Ge2–H5 breaks and H22 moves from O8 to H5.", "unstable_mode_per_cm": "195i", "that_mode_mostly_changes": ["O8–H22", "Ge2–H5"], "free_energy_at_25_C_kJ_per_mol": {"ωB97M-V": 181.4, "PBE0-D3(BJ)": 181.2, "r²SCAN-D4": 170.1, "LC-ωPBE-D3(BJ)": 189.3, "ωB97M-V in C-PCM": 195.4}, "energy_without_thermal_terms_by_ωB97M-V_kJ_per_mol": 126.9, "centre": "Ge2", "centre's_charge": 0.34, "centre's_neighbours": [{"atoms": "Ge2–H5", "group": "H₂, which leaves", "length_ang": 2.314, "bond_order": 0.1, "charge": -0.18}, {"atoms": "Ge2–Si1", "group": "SiH₃", "length_ang": 2.4, "bond_order": 0.97, "charge": 0.45, "angle_from_the_leaving_atom": 80}, {"atoms": "Ge2–Si3", "group": "SiH₃", "length_ang": 2.4, "bond_order": 0.96, "charge": 0.45, "angle_from_the_leaving_atom": 74}, {"atoms": "Ge2–Ge4", "group": "GeH₃", "length_ang": 2.446, "bond_order": 0.96, "charge": 0.29, "angle_from_the_leaving_atom": 87}, {"atoms": "Ge2–F6", "group": "F", "length_ang": 1.895, "bond_order": 0.48, "charge": -0.61, "hydrogen_bonds_accepted": 1, "angle_from_the_leaving_atom": 174}], "other_changing_bonds": [{"atoms": "H5–H22", "length_ang": 0.878, "bond_order": 0.73}, {"atoms": "O8–H22", "length_ang": 1.581, "bond_order": 0.18}]}, {"point": "the products' complex", "molecules": "Ge₂Si₂H₁₀OF⁻ + H₂ + 2 H₂O", "free_energy_at_25_C_kJ_per_mol": {"ωB97M-V": 53.8, "PBE0-D3(BJ)": 70.2, "r²SCAN-D4": 54.8, "LC-ωPBE-D3(BJ)": 63.6, "ωB97M-V in C-PCM": 54.9}, "energy_without_thermal_terms_by_ωB97M-V_kJ_per_mol": 15.0, "centre": "Ge2", "centre's_charge": 0.38, "centre's_neighbours": [{"atoms": "Ge2–H5", "group": "H₂, which leaves", "length_ang": 3.795, "bond_order": 0, "charge": 0.01}, {"atoms": "Ge2–Si1", "group": "SiH₃", "length_ang": 2.381, "bond_order": 0.97, "charge": 0.45}, {"atoms": "Ge2–Si3", "group": "SiH₃", "length_ang": 2.383, "bond_order": 0.97, "charge": 0.44}, {"atoms": "Ge2–Ge4", "group": "GeH₃", "length_ang": 2.435, "bond_order": 0.96, "charge": 0.26}, {"atoms": "Ge2–F6", "group": "F", "length_ang": 2.391, "bond_order": 0.15, "charge": -0.73, "hydrogen_bonds_accepted": 1}, {"atoms": "Ge2–O9", "group": "OH", "length_ang": 1.925, "bond_order": 0.59, "charge": -0.88, "hydrogen_bonds_accepted": 1}], "imaginary_modes_counted_as_real_per_cm": ["32i"]}], "barrier": {"at_25_C_kJ_per_mol": {"ωB97M-V": 181.4, "PBE0-D3(BJ)": 181.2, "r²SCAN-D4": 170.1, "LC-ωPBE-D3(BJ)": 189.3, "ωB97M-V in C-PCM": 195.4}, "range_over_the_methods_kJ_per_mol": 25.3, "that_range_as_percent_of_ωB97M-V's_barrier": 14, "by_ωB97M-V_it_runs": "from the separate reactants to saddle 1", "its_parts_by_ωB97M-V_kJ_per_mol": {"energy_in_a_vacuum": 103.6, "the_continuum": 23.4, "zero_point_energy": -0.4, "thermal_enthalpy": 1.3, "minus_T_times_entropy": 53.5}, "the_same_rise_by_the_structures'_B3LYP-D4_kJ_per_mol": 181.4}, "rates": [{"celsius": 25, "barrier_by_ωB97M-V_kJ_per_mol": 181.4, "log10_of_the_rate_per_second_with_1_mol_per_L_of_etchant": {"ωB97M-V": -19.0, "PBE0-D3(BJ)": -19.0, "r²SCAN-D4": -17.0, "LC-ωPBE-D3(BJ)": -20.4, "ωB97M-V in C-PCM": -21.4}, "log10_of_the_dilute_rate_constant_from_the_separate_reactants_by_ωB97M-V_L_per_mol_s": -19.0}, {"celsius": 80, "barrier_by_ωB97M-V_kJ_per_mol": 191.0, "log10_of_the_rate_per_second_with_1_mol_per_L_of_etchant": {"ωB97M-V": -15.4, "PBE0-D3(BJ)": -15.4, "r²SCAN-D4": -13.7, "LC-ωPBE-D3(BJ)": -16.6, "ωB97M-V in C-PCM": -17.5}}], "net_reaction": {"about": "That bond's reaction with the neutral reagent, between separate molecules in the continuum with no explicit water, each at 1 mol/L but for water, which is pure. Against eight measured equilibria, ωB97M-V's net reactions are 28 kJ/mol (109%) too favourable for the four in which HF replaces a borate's OH, and 6 (47%) off on average for the rest. Against the NBS tables (Wagman et al., J. Phys. Chem. Ref. Data 11, Suppl. 2, 1982), ωB97M-V in SMD hydrates a lone HF 14 kJ/mol (43%) too weakly, and a water 4 kJ/mol (16%) too strongly, which by itself makes the side with HF too high.", "smiles": "F + [SiH3][GeH]([SiH3])[GeH3] >> [F][Ge]([SiH3])([SiH3])[GeH3] + [H][H]", "free_energy_at_25_C_kJ_per_mol": {"ωB97M-V": -18.3, "PBE0-D3(BJ)": -9.7, "r²SCAN-D4": -23.4, "LC-ωPBE-D3(BJ)": -12.1, "CCSD(T)": -9.3, "ωB97M-V in C-PCM": -18.7}, "energy_without_thermal_terms_by_ωB97M-V_kJ_per_mol": -12.4}, "other_saddles_or_held_points": {"about": "These are the structures' own B3LYP-D4 energies, with no thermal terms, above the reactants' complex. None is on the paths above.", "list": [{"between": ["the products' complex", "a side reaction's product"], "is_a_saddle": true, "energy_kJ_per_mol": 138.6, "changing_bonds_ang": ["Ge–H 2.14", "Ge–F 1.91", "H–H 0.92", "O–H 1.40"]}]}, "starts_in_the_search": 9469, "series": ["Ge–H, with SiH₃ or GeH₃ on the centre, in which what changes is the number of GeH₃ groups on the centre", "Ge(GeH₃)(SiH₃)₂–H with each etchant"], "structures_ang": {"the separate cluster": ["Si 0.939 -1.906 0.818", "Ge -0.486 -0.023 0.448", "Si 0.721 2.012 0.784", "Ge -1.411 -0.095 -1.809", "H 0.193 -3.178 0.631", "H 1.500 -1.887 2.195", "H 2.068 -1.877 -0.148", "H -1.654 -0.079 1.461", "H 1.845 2.096 -0.185", "H -0.163 3.190 0.580", "H 1.283 2.078 2.159", "H -2.207 -1.397 -2.033", "H -0.274 -0.036 -2.849", "H -2.354 1.102 -2.052"], "the reactants' complex": ["Si 2.364 -0.372 -0.198", "Ge 0.362 0.823 -0.717", "Si 0.818 2.454 -2.404", "Ge -0.517 1.960 1.258", "H -0.710 -0.150 -1.255", "F -1.374 -2.581 0.843", "O -0.002 -3.091 -1.290", "O -0.111 -1.801 2.961", "O -3.301 -0.883 0.482", "H 2.900 -1.058 -1.404", "H 3.390 0.592 0.281", "H 2.137 -1.382 0.865", "H 1.865 3.394 -1.922", "H 1.305 1.814 -3.655", "H -0.403 3.241 -2.726", "H 0.073 3.383 1.357", "H -0.160 1.211 2.560", "H -2.054 2.075 1.175", "H -0.036 -2.274 -1.808", "H -0.530 -2.883 -0.467", "H 0.007 -0.847 2.848", "H -0.591 -2.094 2.136", "H -2.545 -1.522 0.614", "H -2.886 -0.009 0.466"], "saddle 1": ["Si 0.238 1.280 -1.809", "Ge -1.014 -0.287 -0.492", "Si -3.278 0.304 0.044", "Ge 0.181 -1.653 1.149", "H -0.877 1.462 1.016", "F -1.304 -1.632 -1.795", "O 3.374 0.688 1.195", "O 1.333 2.147 1.848", "O 1.192 -2.602 -2.454", "H 0.246 0.824 -3.223", "H -0.394 2.621 -1.734", "H 1.636 1.369 -1.321", "H -3.538 1.715 -0.336", "H -4.211 -0.580 -0.703", "H -3.516 0.138 1.500", "H 1.626 -1.895 0.666", "H -0.534 -3.016 1.250", "H 0.208 -0.984 2.532", "H 2.555 1.240 1.467", "H 3.021 -0.185 0.969", "H 1.196 2.129 2.807", "H -0.079 1.687 1.306", "H 1.660 -2.458 -1.617", "H 0.277 -2.309 -2.265"], "the products' complex": ["Si 0.749 1.949 -1.134", "Ge -0.141 0.149 0.145", "Si -2.196 -0.789 -0.616", "Ge 1.503 -1.434 0.994", "H -2.055 -1.917 2.690", "F 0.481 -0.944 -1.889", "O -0.238 -0.356 -4.268", "O 1.714 1.977 2.796", "O -0.631 1.129 1.728", "H 0.693 3.238 -0.388", "H 2.169 1.689 -1.483", "H -0.020 2.125 -2.394", "H -3.319 -0.482 0.315", "H -2.092 -2.267 -0.725", "H -2.559 -0.239 -1.948", "H 2.885 -1.189 0.346", "H 1.089 -2.889 0.683", "H 1.679 -1.314 2.527", "H 0.037 -0.572 -3.325", "H -0.484 0.580 -4.241", "H 2.260 1.178 2.814", "H -1.309 -1.830 2.563", "H -1.054 0.541 2.372", "H 0.841 1.667 2.437"]}, "run_times": ["search by a learned potential (OrbMol-v2) plus a model of solvation (24 atoms): 776 s on 32 vCPUs (Intel Xeon).", "convergence of saddles, with the descents to their ends, by B3LYP-D4 in C-PCM water, in PySCF (24 atoms): 2,651 s on 8 vCPUs (Intel Xeon).", "relaxation of the lowest candidates by B3LYP-D4 in C-PCM water, in PySCF, 2 runs (24 atoms): 397 to 557 s each on 8 vCPUs (AMD EPYC, Intel Xeon).", "vibrations by B3LYP-D4 in C-PCM water, in PySCF, 5 runs (14 to 24 atoms): 140 to 861 s each on 16 vCPUs (AMD EPYC, Intel Xeon).", "search by a learned potential (OrbMol-v2) plus a model of solvation, 3 runs (10 to 14 atoms): 28 to 170 s each on 16 vCPUs (AMD EPYC, Intel Xeon).", "relaxation of the lowest candidates by B3LYP-D4 in C-PCM water, in PySCF, 5 runs (2 to 14 atoms): 12 to 183 s each on 4 vCPUs (AMD EPYC, Intel Xeon).", "vibrations by B3LYP-D4 in C-PCM water, in PySCF, 3 runs (2 to 10 atoms): 4 to 75 s each on 4 vCPUs (AMD EPYC, Intel Xeon).", "search by a learned potential (OrbMol-v2) plus a model of solvation, 2 runs (2 atoms): 11 to 13 s each on 4 vCPUs (AMD EPYC).", "def2-TZVPD single points in PySCF, in four functionals in SMD water, and in ωB97M-V also in C-PCM and a vacuum, 8 runs (2 to 24 atoms): 5 to 799 s each on 4 vCPUs (AMD EPYC, Intel Xeon)."]}